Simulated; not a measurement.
{"formula": "LaTiO3", "space_group": "Pm-3m", "property": "vacancy", "of": {"defect": "La vacancy", "charge": 0}, "method": {"name": "r²SCAN+U (U = 1.4 eV on Ti) supercell, relaxed in a fixed cell", "program": "dft"}, "notes": ["The remaining notes are on the crystal's structure and ground state.", "A real form can lie above another if it is made at high pressure or temperature. DFT can also misrank two forms, as r²SCAN puts rutile above anatase, and hcp Co above bcc.", "r²SCAN+U can choose the wrong magnetic order, or give one to a crystal that really has none.", "A U can give moments to a compound with one d electron that really has none, as it does the metal SrVO₃, and VO₂, whose ions really pair."], "caution": "The crystal's structure or ground state is in some doubt; see the notes after the results.", "values": {"formation_energy_with_its_atom_put_in_its_element_eV": null, "element_as": null, "change_of_net_moment_muB": null}, "structure": {"cell": {"a": 3.946}, "sites": [["La", "1a", 0, 0, 0], ["Ti", "1b", 0.5, 0.5, 0.5], ["O", "3c", 0, 0.5, 0.5]], "relaxed_in": "r²SCAN+U (U = 1.4 eV on Ti)", "starting_structure": "a calculated one from the Materials Project"}, "ground_state": {"method": "r²SCAN+U", "program": "dft", "energy_above_hull_meV_per_atom": 107, "magnetic_order": "ferromagnetic", "kind_of_order_is_decided_in_this_method": false}, "notes_on_the_results": {"notes": ["Its energy isn't settled. The crystal itself has a lower form, into which the defect lets it relax. With the atom put back, the supercell of 60 atoms relaxes to 7 meV per atom under the crystal, or 0.41 eV in all. There O has moved furthest, by 0.43 Å, and to within 0.1 Å the space group is C2/m. In a metal, so small a gain may come from the sampling of k-points. The electrons or holes that it frees crowd the bands of so small a supercell, which can make its energy far too high. In a supercell of 60 atoms that repeats every 9.7 Å, the calculation gave 0.75 eV for the vacancy, against double hcp La (space group P6_3/mmc). The vacancy is set against the supercell relaxed without it, which lies 0.41 eV under the undistorted crystal. The cell's net moment changed by −1.82 μB. A lone vacancy's energy in this crystal may be very different, so nothing here counts as a value. A learned potential (PET-OMat) finds the crystal itself ready to distort, as DFT does, so DFT started from the undistorted crystal. Other minima weren't looked for, and one may be lower.", "The remaining notes are on the crystal's structure and ground state.", "The crystal lies 107 meV per atom above another structure of this formula, a measured one (COD 1532652) in space group Pnma.", "The magnetic order is undecided, since the lowest states are too close to rank with confidence.", "The crystal comes out as a metal with its U, which suits insulators: a U favours moments, and an order of charges or orbitals that would open a gap can be missed."]}, "run_times": {"this_property": ["The learned potential PET-OMat, relaxations of a supercell with a vacancy (59 atoms, 1 defect position): 24 s on 16 vCPUs (AMD EPYC).", "r²SCAN+U relaxation in a fixed cell, 2 runs (3×3×3 k-mesh, spin-polarised): 7.5 min (60 atoms, 20 steps) and 8.5 min (59 atoms, 13 steps) on 16 vCPUs (AMD EPYC).", "r²SCAN+U single point, 2 runs (5 atoms, spin-polarised): 14 s (324 k-points) and 66 s (2,592 k-points) on 4 vCPUs (AMD EPYC).", "r²SCAN+U single point, 2 runs (6×6×6 k-mesh, spin-polarised): 6.1 min (59 atoms) and 8.9 min (60 atoms) on 16 vCPUs (AMD EPYC).", "Together these used 8.5 vCPU-hours.", "Its runs, timed or not, include those on the perfect crystal, but not any shared ones behind its element's energy."]}}